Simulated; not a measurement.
{"defect": "interstitial H", "place": "1.4 Å from the electrode's outer plane at interface 1", "stack": "orthorhombic Hf₀.₅Zr₀.₅O₂ between W(001) electrodes", "series": ["Interstitial H, in a stack of orthorhombic Hf₀.₅Zr₀.₅O₂ between W(001) electrodes, by its depth", "Interstitials at interface 1, in a stack of orthorhombic Hf₀.₅Zr₀.₅O₂ between W(001) electrodes, by the element", "Interstitial H at the interface, for orthorhombic Hf₀.₅Zr₀.₅O₂ between electrodes, by the electrode"], "model": "The clean cell has 258 atoms and an area of 133 Å², with sides of 11.4 and 11.7 Å. It repeats the electrode and the oxide with no vacuum, so it's a shorted capacitor with two interfaces, whose outer planes of metal are 18.3 Å apart. The electrode is 6 atomic planes of bcc W(001). It's strained by +3.0% and −1.2% in the plane, to fit the oxide, which has r²SCAN's lattice. The oxide has its exact formula, with no further oxygen for the electrode. Its interior is polarised across the layers, from interface 2 towards interface 1, and its planes of Hf and Zr alternate. From interface 1 to 2, its planes of 10 cations have 10, 20, 20, 20, 20, 18 and 12 O atoms before, between and after them. At interface 2 the electrode has drawn O outwards, so that the oxide's outer layers there are rebuilt and have O vacancies of their own. The learned potential PET-MAD annealed its faces from 2200 K, with springs that kept the electrode whole and the layers from mixing. r²SCAN took the lowest of 3 such stacks, tried 14 local disturbances on it (none of the last round lowered it by over 0.06 eV), and relaxed its atoms and period. It is one model, and a real interface has many structures.", "method": "Plane-wave PAW DFT, with waves that fade out about a cutoff of 510 eV and end at 561, a shifted 2×2×1 k-mesh and 0.2 eV of Gaussian smearing, extrapolated to none. The meta-GGA r²SCAN relaxed all the atoms. The screened hybrid HSE06, the meta-GGA LAK and the GGA PBEsol are single points on its structures. Each functional's last run had a search for lower electronic states, and a free spin unless a note says otherwise. A hybrid gives the oxide the widest gap of these, and is the least suited to the metal. The learned potential PET-MAD tried it in 14 voids of this region, and relaxed 27 more starts around the best. r²SCAN relaxed 5 of the resulting forms. Before r²SCAN's lowest form was chosen, another learned potential relaxed 64 distortions of the best so far, and r²SCAN relaxed 3 of the new forms that it gave. The lattice is the clean stack's. Every formation energy includes r²SCAN's step to a 4×4×1 mesh, which is +0.01 eV. The oxide's band edges are its bulk's in the same functional, lined up by the potential at its inner atoms. The cell is neutral, so any charge on the defect comes from the electrodes, whose Fermi level sets it. Every value is for this cell's 7.5 × 10¹³ defects per cm², with no correction to a lone defect. Inside the oxide that density favours smaller charges, lowers a positive defect's levels and raises a negative one's. No value has vibrations or temperature.", "known_errors": "Against 10 measured barriers for electrons, in stacks with stoichiometric interfaces, HSE06 was 1.34 eV off on average (42% of their size), mostly too low. That failed our check, as it did no better between like cases than predicting no change. Against 8 measured barriers for electrons, in stacks with oxidised interfaces, HSE06 was 0.80 eV off on average (25% of their size), mostly too low. That failed our check, as it did no better between like cases than predicting no change. A defect's shift of the barrier had the measured sign in 9 of 9 cases in HSE06, as a median over sites, though 7 of those medians were under 0.1 eV. No formation energy or size of a shift was checked. Where this model's barriers differ from a real gate's, a defect inside the oxide can take another charge there, and its energy differs by about its charge times that. In r²SCAN, doubling the cell's area (at one k-point) lowered the formation energies of charged defects inside the oxide by 0.07 to 0.21 eV in HfO₂ (four cases, averaging 3.5% of their mean size) and by 0.4 to 0.5 eV in SiO₂ (three, 23%). It moved two in amorphous Al₂O₃ by −0.1 and +0.7 eV, the second of which had rebuilt the small cell's glass, and two at an interface by up to 0.06 eV. A harder search, from other random starts, agreed within 0.02 eV in 22 of 23 sampled cases, and lowered one O vacancy in a glass by 1.4 eV (23%). Both used only PET-MAD. Further starts from another learned potential lowered 5 of 50 cases by over 0.1 eV, by a median of 0.4 eV (19%) and up to 4.8, and the method says whether this case had those. No search annealed, so a lower form can still be missed, above all in a glass.", "notes": ["In PBEsol the oxide's inner atoms hold a little charge at the Fermi level, in the tails of the electrode's states or in states of their own."], "conventions": "A formation energy exchanges atoms with H₂ molecules. Edges and peaks count from the Fermi level, and the near atoms' places from the defect, with z rising through the oxide from interface 1 to 2. The barrier runs from the Fermi level to the oxide's conduction edge. The bands' shift fades towards a far electrode because the two are shorted. The barrier's shift follows that of the bands back to the nearer interface, and a positive one raises the electrode's effective work function. A peak is one in the density of Kohn–Sham states on the oxide's atoms near the defect, between −5 and +2.8 eV, and isn't a charge transition level. An orbital of both spins that lay wholly on those atoms would count as two states.", "formation_energy_eV": {"HSE06": -0.76, "LAK": -0.68, "r²SCAN": -0.73, "PBEsol": -0.78}, "electron_barrier_of_the_clean_interface_eV": {"HSE06": 1.09, "LAK": 0.78, "r²SCAN": 0.76, "PBEsol": 0.59}, "shift_of_that_barrier_eV": {"HSE06": -0.01, "LAK": -0.01, "r²SCAN": 0.0, "PBEsol": 0.0}, "agreement_of_the_functionals": {"formation_energy": "the same sign in all, with a spread of 0.10 eV, or 14% of its mean size", "shift_of_the_barrier": "within 0.02 eV of zero in all, with a spread of 0.01 eV"}, "relaxed_structure": {"r²SCAN": {"bonds_angstrom": {"H259": {"W74": 1.79, "Hf96": 2.04, "Hf90": 2.22}}, "largest_move_of_a_host_atom_angstrom": {"within 5 Å": 0.08, "beyond": 0.03}, "near_atoms_angstrom": {"H259": [0.0, 0.0, 0.0], "W74": [-0.84, 0.61, -1.46], "Hf96": [-1.43, -0.08, 1.45], "Hf90": [1.74, 1.21, 0.64], "O79": [2.14, -0.87, 0.54], "O106": [0.48, 0.39, 2.29], "O86": [-2.14, 1.45, 0.2], "W73": [1.94, -1.25, -1.44], "O80": [0.23, 2.9, 0.54], "O108": [-0.63, -1.94, 2.29], "O84": [-2.75, -1.48, 0.65], "W62": [-0.35, -1.61, -2.89], "W58": [1.45, 1.06, -2.86], "W67": [-2.31, -2.16, -1.24], "O116": [-1.63, 1.8, 2.69], "W78": [1.06, 3.29, -1.44], "Hf97": [-1.76, 3.29, 1.18]}}}, "other_minima_without_the_electronic_search": {"r²SCAN": [{"eV_higher": 0.03, "bonded_to": "two Hf and one W"}, {"eV_higher": 0.08, "bonded_to": "two W and one Hf"}, {"eV_higher": 0.3, "bonded_to": "two Hf and one W"}, {"eV_higher": 0.45, "bonded_to": "three W"}]}, "electrons": {"HSE06": {"oxide_edges_nearest_the_defect_in_the_clean_stack_eV": {"valence": -4.48, "conduction": 1.09}, "those_edges_as_the_layer_of_defects_shifts_them_eV": {"valence": -4.48, "conduction": 1.08}, "peaks_that_it_adds_in_that_gap": "none found", "bader_electrons_gained_by_the_electrode": -0.41, "bader_charges": {"H259": -0.6, "W74": 0.28, "Hf96": 2.64, "Hf90": 2.34}, "their_changes_from_the_clean_stack": {"W74": 0.39, "Hf96": 0.13, "Hf90": 0.07}, "spin_on_the_near_atoms_muB": 0.0, "shift_of_the_oxide's_bands_eV_by_distance_from_that_interface": {"4 Å": -0.01, "7 Å": 0.0, "9 Å": 0.0, "12 Å": 0.0, "14 Å": 0.0}}, "LAK": {"oxide_edges_nearest_the_defect_in_the_clean_stack_eV": {"valence": -3.8, "conduction": 0.78}, "those_edges_as_the_layer_of_defects_shifts_them_eV": {"valence": -3.81, "conduction": 0.77}, "peaks_that_it_adds_in_that_gap": "none found", "bader_electrons_gained_by_the_electrode": -0.46, "bader_charges": {"H259": -0.65, "W74": 0.29, "Hf96": 2.65, "Hf90": 2.36}, "their_changes_from_the_clean_stack": {"W74": 0.44, "Hf96": 0.14, "Hf90": 0.06}, "spin_on_the_near_atoms_muB": 0.0, "shift_of_the_oxide's_bands_eV_by_distance_from_that_interface": {"4 Å": -0.01, "7 Å": 0.0, "9 Å": 0.0, "12 Å": 0.0, "14 Å": 0.0}}, "r²SCAN": {"oxide_edges_nearest_the_defect_in_the_clean_stack_eV": {"valence": -3.69, "conduction": 0.76}, "those_edges_as_the_layer_of_defects_shifts_them_eV": {"valence": -3.7, "conduction": 0.75}, "peaks_that_it_adds_in_that_gap": "none found", "bader_electrons_gained_by_the_electrode": -0.41, "bader_charges": {"H259": -0.61, "W74": 0.29, "Hf96": 2.58, "Hf90": 2.3}, "their_changes_from_the_clean_stack": {"W74": 0.39, "Hf96": 0.14, "Hf90": 0.07}, "spin_on_the_near_atoms_muB": 0.0, "shift_of_the_oxide's_bands_eV_by_distance_from_that_interface": {"4 Å": -0.01, "7 Å": 0.0, "9 Å": 0.0, "12 Å": 0.0, "14 Å": 0.0}}, "PBEsol": {"oxide_edges_nearest_the_defect_in_the_clean_stack_eV": {"valence": -3.28, "conduction": 0.59}, "those_edges_as_the_layer_of_defects_shifts_them_eV": {"valence": -3.29, "conduction": 0.59}, "peaks_that_it_adds_in_that_gap": "none found", "bader_electrons_gained_by_the_electrode": -0.35, "bader_charges": {"H259": -0.55, "W74": 0.28, "Hf96": 2.46, "Hf90": 2.18}, "their_changes_from_the_clean_stack": {"W74": 0.35, "Hf96": 0.12, "Hf90": 0.07}, "spin_on_the_near_atoms_muB": 0.0, "shift_of_the_oxide's_bands_eV_by_distance_from_that_interface": {"4 Å": 0.0, "7 Å": 0.0, "9 Å": 0.0, "12 Å": 0.0, "14 Å": 0.0}}}, "run_times": ["survey of an interstitial's places with the learned potential PET-MAD (259 atoms): 175 s on 16 vCPUs (AMD EPYC).", "search of the defect's forms with the learned potential PET-MAD (259 atoms): 503 s on 16 vCPUs (AMD EPYC).", "relaxation with r²SCAN, 9 runs (258 to 259 atoms): 137 to 890 s each on 16 vCPUs (AMD EPYC, Intel Xeon).", "single point with r²SCAN, 4 runs (258 to 259 atoms): 364 to 1,404 s each on 32 vCPUs (AMD EPYC, Intel Xeon).", "relaxations with a learned potential, and not DFT (259 atoms): 7 s on one shared H100.", "single point with HSE06 (258 atoms): 244 s on one H100.", "single point with HSE06 (259 atoms): 288 s on one H200.", "single point with LAK, 2 runs (258 to 259 atoms): 1,555 to 1,932 s each on 32 vCPUs (AMD EPYC).", "single point with PBEsol, 2 runs (258 to 259 atoms): 696 to 756 s each on 32 vCPUs (AMD EPYC, Intel Xeon)."]}